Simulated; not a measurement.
{"formula": "Ge4SeS3", "space_group": "P-1", "property": "point defect", "of": {"defect": "F on Se's site"}, "method": {"name": "DD-RSH-CAM supercell at one k-point, with the atoms relaxed from where r²SCAN+rVV10 left them after a search in PBEsol, and corrected for its size, with r²SCAN+rVV10's changes of energy in a larger supercell of 144 atoms", "program": "VASP 6.6.1, with our DFT code for the band gap and the permittivities, and pydefect 0.10.1 for the correction", "known_error": "Seventeen donors' levels were 0.19 eV from measured ones on average, but the six deeper than 0.1 eV were 0.4 off and the worst 1.7; those tests had no larger supercell and no relaxation in the hybrid."}, "notes": ["Charges from +1 to −1 were calculated, in a supercell of 64 atoms whose images lie 11.5 Å apart. There, at one mean-value k-point, away from Γ, VASP relaxed 13 defect structures with PBEsol, and then, with r²SCAN+rVV10, the best at each charge that the defect held. A relaxation stops, often at its first step in the second functional, once it is predicted to gain under 4 meV more in the first or 8 meV in the second, and that gain is counted. One that runs out of steps may have up to 50 meV left. The size correction (after Kumagai and Oba) uses a static permittivity of 17 to 21 by axis.", "Only the nearest neighbours are listed, so longer bonds may be left out.", "The remaining notes are on the crystal's structure and ground state.", "The gap in r²SCAN+rVV10 is typically 20 to 30% too narrow, by our tests."], "structure": {"cell": {"a": 5.772, "b": 5.772, "c": 11.264, "alpha": 101.97, "beta": 101.65, "gamma": 101.43}, "sites": [["Ge", "2i", 0.114, 0.2517, 0.117], ["Ge", "2i", 0.2436, 0.624, 0.6295], ["Ge", "2i", 0.2426, 0.8628, 0.3712], ["Ge", "2i", 0.3783, 0.2492, 0.8776], ["Se", "2i", 0.2989, 0.2984, 0.3498], ["S", "2i", 0.194, 0.2135, 0.6569], ["S", "2i", 0.2077, 0.6945, 0.1495], ["S", "2i", 0.2967, 0.8087, 0.8512]], "relaxed_in": "r²SCAN+rVV10", "starting_structure": "an ordered model of a disordered alloy, made by putting other elements into a structure from the Materials Project or the Crystallography Open Database and relaxing it with the learned potential PET-OMat"}, "values": {"host_band_gap_eV": 1.62, "stable_charges": [1, -1], "further_charges_may_be_stable": true, "transition_levels": [{"charges": "+1/-1", "above_valence_band_eV": 1.13, "below_conduction_band_eV": 0.49}]}, "ground_state": {"method": "r²SCAN+rVV10", "program": "our DFT code", "energy_above_hull_meV_per_atom": 27, "magnetic_order": "none"}, "notes_on_the_results": {"notes": ["VASP then relaxed the perfect cell and three of the defect's structures in DD-RSH-CAM, on the same lattice but without dispersion forces. The perfect cell's atoms moved by up to 0.03 Å, which gained 0.09 eV, and the defect's structures were given the same moves beforehand. The valence-band top is the perfect cell's highest level, moved by r²SCAN's step from its k-point to the true top. The gap of 1.62 eV is DD-RSH-CAM's by our DFT code on r²SCAN's structure, plus the 0.03 eV by which relaxing widened it at the cell's k-point. DD-RSH-CAM's share of exact exchange falls from 100% at short range to 9% at long range, which is the inverse of the crystal's electronic permittivity, and is half way between at 0.4 Å.", "With r²SCAN+rVV10, VASP also relaxed the states that are stable or nearly so in a larger supercell, of 144 atoms whose images lie 15.3 Å apart, and corrected them likewise. That changed their energies by −0.02 eV at +1, −0.03 eV at 0 and −0.06 eV at −1. DD-RSH-CAM wasn't run in that cell, and its energies at those charges are given the same changes.", "As the Fermi level rises through the gap, the defect's charge goes from +1 to −1. (+1/−1) lies 1.13 eV above the valence-band top and 0.49 eV below the conduction-band bottom. It takes more than one electron at once, but there the charge 0 lies 0.04 eV higher, so near that a negative U isn't shown.", "Counting from the valence-band top, the study from r²SCAN+rVV10's energies, in HSE06's gap of 1.6 eV, has (+1/−1) at 1.08 eV. That puts (+1/−1) 0.55 eV below HSE06's conduction-band bottom.", "At a charge of +1, it has 2 Ge at 2.01 to 2.09 Å, where Se had 3 Ge at 2.54 Å, and lies 0.7 Å off the site, and one Ge atom has moved 0.7 Å away from the defect's site. At a charge of −1, it has 1 Ge at 1.84 Å, where Se had 3 Ge at 2.54 Å, and lies 0.7 Å off the site, and one Ge atom has moved 1.0 Å off its site.", "The defect's own relaxation in DD-RSH-CAM gained 0.03 eV at +1, 0.03 eV at 0 and 0.03 eV at −1.", "The following capture's numbers are only for information, and aren't settled, since one of its two states isn't counted as stable. At a charge of −1 the defect can capture a hole from the valence-band top, which frees 1.10 eV. The atoms then move, by 10.0 amu^½ Å in mass-weighted distance, and give 0.44 eV to phonons, so the emission peaks at 0.66 eV. Of that relaxation, 0.05 eV is the correction for the cell's size, mostly for the ions' polarisation beyond it. The motion and its forces are only those within the cell. By the forces that set off that motion, the phonons' mean energy is 13 meV, and so the Huang–Rhys factor is 32. That makes the band 0.18 eV wide at half its height in the cold, and 0.36 eV at 300 K. The two states' parabolas cross 0.25 eV up, which is the classical barrier to capture without light. Any error in DD-RSH-CAM's gap passes into these energies. This capture is at the level (0/−1), 1.10 eV above the valence-band top and 0.53 eV below the conduction-band bottom. That isn't among the levels above, since the state at a charge of 0 misses being stable by 0.04 eV where it comes nearest. In that state, with one unpaired electron and 52% of the atoms' spin on one Ge, it has 2 Ge at 1.97 to 2.07 Å, where Se had 3 Ge at 2.54 Å, and lies 0.9 Å off the site."]}, "run_times": {"this_property": ["Our DFT code, r²SCAN DFPT permittivity and Born charges with their ground state (16 atoms, 84 k-points, further k-points of its own for the field's response): 2.5 min on 16 vCPUs (AMD EPYC).", "Our DFT code, RPA@r²SCAN dielectric matrix at one q-point with its ground state (16 atoms, 4 k-points, 1,452 empty bands, 150 eV screening cutoff): 62 s on 16 vCPUs (AMD EPYC).", "Our DFT code, DD-RSH-CAM single point (16 atoms, 60 k-points): 3.0 min on 32 vCPUs (AMD EPYC).", "Our DFT code, DD-RSH-CAM's screened stand-in single point with band energies (16 atoms, 60 k-points, bands at 6 k-points): 7.3 min on 32 vCPUs (Intel Xeon).", "Our DFT code, r²SCAN single point, 2 runs (16 atoms): 17 s (32 k-points) and 72 s (120 k-points) on 4 vCPUs (Intel Xeon).", "Our DFT code, r²SCAN single point with band energies (16 atoms, 32 k-points, bands at 139 k-points): 3 s on one H100 GPU.", "Our DFT code, r²SCAN single point with band energies, 3 runs (16 atoms): from 23 s (32 k-points, bands at 15 k-points) to 30 s (64 k-points, bands at 4 k-points) on 4 vCPUs (Intel Xeon), summing to 81 s.", "Our DFT code, HSE06 single point with band energies (16 atoms, 60 k-points, bands at 6 k-points): 4.5 min on 32 vCPUs (AMD EPYC).", "Our DFT code, r²SCAN DFPT Γ-point phonons, permittivity and Born charges with their ground state (16 atoms, 84 k-points, further k-points of its own for the field's response): 2.9 min on 16 vCPUs (AMD EPYC).", "pydefect, finite-size charge corrections, 16 runs: 2 to 3 s each on 4 vCPUs, summing to 33 s.", "Its runs, timed or not, include those on the perfect crystal, and the semilocal search for the defect's structures."]}}